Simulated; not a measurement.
{"formula": "RbYO2", "space_group": "R-3m", "property": "point defect", "of": {"defect": "F on O's site"}, "method": {"name": "HSE06 supercell at one k-point, with the atoms held where r²SCAN left them after a search in PBEsol, and corrected for its size", "program": "VASP 6.6.1, with our DFT code for the band gap and the permittivities, and pydefect 0.10.1 for the correction"}, "notes": ["Charges from +1 to −1 were calculated, in a supercell of 48 atoms whose images lie 9.7 Å apart. There, at one mean-value k-point, away from Γ, VASP relaxed nine defect structures with PBEsol, and then, with r²SCAN, the best at each charge that the defect held. A relaxation stops, often at its first step in the second functional, once it is predicted to gain under 4 meV more in the first or 8 meV in the second, and that gain is counted. One that runs out of steps may have up to 50 meV left. The size correction (after Kumagai and Oba) uses a static permittivity of 9.9 to 16.1 by axis.", "Only the nearest neighbours are listed, so longer bonds may be left out.", "The remaining notes are on the crystal's structure and ground state.", "The gap in r²SCAN is typically 20 to 30% too narrow, by our tests."], "caution": "Some of these results are doubtful; see the notes after them.", "structure": {"cell": {"a": 3.482, "c": 19.517}, "sites": [["Rb", "3a", 0, 0, 0], ["Y", "3b", 0, 0, 0.5], ["O", "6c", 0, 0, 0.2253]], "relaxed_in": "r²SCAN", "starting_structure": "a calculated one from the Materials Project"}, "values": {"host_band_gap_eV": 5.16, "stable_charges": [1, 0], "transition_levels": [{"charges": "+1/0", "above_valence_band_eV": 5.12, "below_conduction_band_eV": 0.04, "kind": "shallow donor"}]}, "ground_state": {"method": "r²SCAN", "program": "our DFT code", "energy_above_hull_meV_per_atom": 0, "magnetic_order": "none"}, "notes_on_the_results": {"notes": ["VASP then ran HSE06 on two of the defect's structures and on the perfect cell, with the atoms held. Those are the states that were stable in r²SCAN or might become so, and the hybrid hasn't tested any other charge. The valence-band top is the perfect cell's highest level, moved by r²SCAN's step from its k-point to the true top, and the gap of 5.2 eV is HSE06's by our DFT code.", "As the Fermi level rises through the gap, the defect's charge goes from +1 to 0. (+1/0) is shallow: no deeper state of its electron was found, and a hydrogen-like model with a calculated band mass of 0.59 free-electron masses binds it by roughly 0.043 eV. No negative state was found to be stable in the gap.", "Counting from the valence-band top, the study from r²SCAN's energies, in the same gap, has (+1/0) shallow, about 0.043 eV from the conduction-band bottom by a hydrogen-like model.", "At a charge of +1, it has 3 Y at 2.48 Å and 3 Rb at 2.88 Å, where O had 3 Y at 2.31 Å and 3 Rb at 2.91 Å.", "In HSE06 some of the charge is in a band at a charge of 0, so that state is left out.", "At a charge of −1 the extra electrons spread widely from each of the search's usual starting structures that settled in PBEsol, whose conduction band lies too low. So three distorted starting structures were relaxed again at a k-point where that band lies 0.29 eV higher. None gave a settled structure with those electrons localised in the gap. A DX centre isn't ruled out.", "These further numbers aren't settled. A state at a charge of 0 isn't counted, since some of the charge is in a band. If it is counted, then by HSE06's own states, at +1 and 0, (+1/0) lies 0.01 eV below the conduction-band bottom. The energy of so spread an electron depends on the cell. At its one k-point, the perfect crystal's lowest empty level lies 0.35 eV above the conduction-band bottom, and the electron gains up to 0.16 eV by exchange with itself.", "A shallow level's depth isn't the hybrid's own, since the model takes its mass and permittivity from the study in r²SCAN. HSE06 often makes so wide a gap too narrow, by a few tenths of an eV or, in the widest, by over 2 eV, so levels may lie further from one edge or both than is given, and one just inside the true gap may be missed.", "Another form of this crystal is 2 meV per atom lower, so this one may be unstable to a distortion that this supercell can't hold."], "on_the_method": {"known_error": "Twenty donors' levels were 0.13 eV from measured ones on average, but the eight deeper than 0.1 eV were 0.3 off and the worst 1.2."}}, "run_times": {"this_property": ["Our DFT code, r²SCAN single point (4 atoms, 196 k-points): 5 s on 4 vCPUs (AMD EPYC).", "Our DFT code, HSE06 single point with band energies (4 atoms, 81 k-points, bands at 2 k-points): 13 s on 16 vCPUs (AMD EPYC).", "Our DFT code, r²SCAN single point with band energies (4 atoms, 432 k-points, bands at 4 k-points): 6 s on 4 vCPUs (AMD EPYC).", "Our DFT code, r²SCAN DFPT Γ-point phonons, permittivity and Born charges with their ground state (4 atoms, 196 k-points, further k-points of its own for the field's response): 11 s on 4 vCPUs (AMD EPYC 9R45).", "pydefect, finite-size charge corrections, 9 runs: 2 to 3 s each on 4 vCPUs, summing to 20 s.", "Its runs, timed or not, include those on the perfect crystal, and the semilocal search for the defect's structures."]}}